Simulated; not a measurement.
{"conductor": "W (bcc)", "boundary": "Σ89 (13 3 0)[001] symmetric tilt boundary", "disorientation_deg": 26.0, "series": ["The resistance of grain boundaries in W (bcc): symmetric tilt about [001]", "The resistance of the Σ89 (13 3 0)[001] symmetric tilt boundary in cubic conductors"], "method": "Landauer transmission at zero bias between two semi-infinite perfect crystals, from plane-wave PAW DFT in our DFT code, in r²SCAN, PBEsol, LAK (the meta-GGA of Lebeda, Aschebrock and Kümmel) and PBEsol+SOC (with spin–orbit coupling), all on one structure. The junction's potential comes from a slab of 223 atoms, with about 15 Å or more of each crystal, k-points that span 38 Å or more, a Gaussian smearing of 0.1 eV and no search for lower electronic states. Each crystal's potential comes from a bulk run of its own. The plane waves fade out smoothly around 330 eV in r²SCAN, 330 eV in PBEsol, 570 eV in LAK and 330 eV in PBEsol+SOC. The conductance per area, G, is averaged over the electrons' energies at 300 K, with the atoms at rest, and is summed over 639 inequivalent k-points in r²SCAN, which the program refined. With G₁ and G₂ the perfect crystals' ballistic conductances, the specific resistance is 1/G − (1/G₁ + 1/G₂)/2, a formula that takes the arriving electrons' directions to be randomised. 1 fΩ m² is 10⁻¹⁵ Ω m². In r²SCAN, PBEsol, LAK and PBEsol+SOC we left out the program's second self-consistent run, at 300 K and on refined k-points.", "structure_found_by": "The clean boundary is flat, ordered and at 0 K. 1,941 trials on interatomic potentials, ranked by the learned potential PET-MAD, proposed its forms. r²SCAN relaxed the best in a periodic bicrystal, whose boundaries are about 17 Å apart, and this is the lowest that ended soundly, or the simplest that ties with it. It was then set between two perfect crystals at r²SCAN's lattice, which were held at the offset of that bicrystal's grains, and r²SCAN relaxed the 23 Å between them again, in a slab with about 7 Å or more of each.", "tests": "On 15 ordered grain boundaries in 11 conductors, 25 Å of each crystal in the slab changed the resistance by at most 0.5%. Relaxing a region about 10 Å thicker around each of those boundaries changed its resistance by at most 2%. As a second code, SIESTA with TBtrans repeated 200 of our smaller ordered boundaries in PBEsol, on the same structures and by the same formula. Of those, 95 had a guest, and 183 were drawn at random. It gave no result on 2 more. Our DFT code's whole resistance differed from SIESTA's by a median 1.3%, and by at most 20%.", "lab_check": "This method missed its lab check. As a share of what measured polycrystals show for each boundary crossed, which is itself uncertain by up to twofold, the median resistance of clean coincidence boundaries was about 90% in Al, 20% in Cu and 20% in Ni. Against less certain measurements it was about 50% in Au and 80% in Mo. Aluminium's coherent twin resisted 9 times as much as in its one measurement, in each of two programs. Earlier studies by this method missed too, as real boundaries in bulk metals resisted more than the calculated ones.", "results": {"r²SCAN": {"specific_resistance_fOhm_m2": 1.02, "conductance_per_fOhm_m2": 0.4636, "perfect_crystal's_ballistic_conductance_per_fOhm_m2": 0.877, "percent_of_channels_reflected": 47.2, "program's_estimate_of_the_k_sum's_error_in_the_conductance_percent": 0.8}, "PBEsol": {"specific_resistance_fOhm_m2": 0.955, "conductance_per_fOhm_m2": 0.5, "perfect_crystal's_ballistic_conductance_per_fOhm_m2": 0.957, "percent_of_channels_reflected": 47.8, "program's_estimate_of_the_k_sum's_error_in_the_conductance_percent": 0.8}, "LAK": {"specific_resistance_fOhm_m2": 1.12, "conductance_per_fOhm_m2": 0.4151, "perfect_crystal's_ballistic_conductance_per_fOhm_m2": 0.775, "percent_of_channels_reflected": 46.5, "program's_estimate_of_the_k_sum's_error_in_the_conductance_percent": 0.8}, "PBEsol+SOC": {"specific_resistance_fOhm_m2": 1.16, "conductance_per_fOhm_m2": 0.4184, "perfect_crystal's_ballistic_conductance_per_fOhm_m2": 0.811, "percent_of_channels_reflected": 48.4, "program's_estimate_of_the_k_sum's_error_in_the_conductance_percent": 0.9}}, "range_across_methods_as_percent_of_their_mean": 19.0, "resistivity_that_one_such_boundary_across_a_line_every_10_nm_would_add_uOhm_cm": {"r²SCAN": 10.2, "PBEsol": 9.55, "LAK": 11.2, "PBEsol+SOC": 11.6}, "copper_calculated_likewise": {"boundary": "Σ5 (210)[001] symmetric tilt boundary", "specific_resistance_fOhm_m2": {"r²SCAN": 0.142, "PBEsol": 0.14, "LAK": 0.146}, "this_boundary's_over_that": {"r²SCAN": 7.2, "PBEsol": 6.8, "LAK": 7.7}}, "the_boundary": {"about": "In r²SCAN, for the clean boundary in the periodic bicrystal. A bond joins atoms within 3.83 Å. An atom is disturbed if its neighbours lie, as a root mean square, over a tenth of the shortest bond from their places in either grain.", "lattice_constants_A": [3.169, 3.169, 3.169], "energy_J_m2": 2.684, "excess_volume_A3_per_A2": 0.3, "repeat's_area_A2": 67.0, "the_boundary's_plane_is": "no mirror or glide plane", "disturbed_atoms_per_nm2": 29.9, "net_bonds_missing_per_nm2": 13.4, "shortest_distances_A": {"bicrystal": {"W–W": 2.54}, "bulk": {"W–W": 2.74}}}, "its_electrons": {"method": "r²SCAN", "percent_reflected_at_0.15_eV_below_the_Fermi_level_at_it_and_0.15_eV_above": [49, 47, 49], "least_and_most_Bader_charge_e": {"between_the_crystals": {"W": [-0.1, 0.12]}, "in_the_lower_crystal": {"W": 0.0}}}, "structure": {"repeat_in_the_plane_A": [[3.169, 0.0, 0.0], [-1.5845, 21.1398, 0.0]], "lower_crystal": {"fills_the_heights_below_A": 5.573, "vectors_A": [[3.169, 0.0, 0.0], [1.5845, 21.1398, 0.0], [-1.5845, -8.0759, 0.2375]], "atoms_A": [["W", 0.0, 12.946, 8.542]]}, "atoms_between_A": [["W", 1.584, 4.158, 5.689], ["W", 1.584, 17.216, 5.928], ["W", 0.0, 9.145, 6.166], ["W", 1.584, 1.07, 6.399], ["W", 1.584, 14.125, 6.637], ["W", 0.0, 6.052, 6.877], ["W", 0.0, 19.122, 7.109], ["W", 1.584, 11.038, 7.356], ["W", 0.0, 2.966, 7.591], ["W", 0.0, 16.03, 7.825], ["W", 1.584, 7.953, 8.069], ["W", 1.584, 21.022, 8.305], ["W", 0.0, 12.936, 8.545], ["W", 1.584, 4.865, 8.78], ["W", 1.584, 17.934, 9.011], ["W", 0.0, 9.848, 9.261], ["W", 1.584, 1.781, 9.49], ["W", 1.584, 14.834, 9.718], ["W", 0.0, 6.761, 9.971], ["W", 0.0, 19.845, 10.199], ["W", 1.584, 11.748, 10.458], ["W", 0.0, 3.673, 10.677], ["W", 0.0, 16.747, 10.893], ["W", 1.584, 8.657, 11.16], ["W", 0.0, 0.597, 11.409], ["W", 0.0, 13.643, 11.639], ["W", 1.584, 5.569, 11.869], ["W", 1.584, 18.675, 12.092], ["W", 0.0, 10.551, 12.355], ["W", 1.584, 2.473, 12.573], ["W", 1.584, 15.535, 12.757], ["W", 0.0, 7.457, 13.071], ["W", 0.0, 20.578, 13.321], ["W", 1.584, 12.453, 13.569], ["W", 0.0, 4.363, 13.742], ["W", 0.0, 17.508, 13.904], ["W", 1.584, 9.336, 14.223], ["W", 0.0, 1.27, 14.557], ["W", 0.0, 14.327, 14.747], ["W", 1.584, 6.241, 14.966], ["W", 1.584, 19.488, 15.231], ["W", 0.0, 11.278, 15.416], ["W", 1.584, 3.131, 15.577], ["W", 1.584, 16.28, 15.636], ["W", 0.0, 8.031, 16.202], ["W", 0.0, 5.048, 16.826], ["W", 0.0, 18.181, 16.881], ["W", 1.584, 13.213, 16.882], ["W", 1.584, 0.269, 16.95], ["W", 1.584, 9.914, 17.121], ["W", 1.584, 16.378, 18.168], ["W", 1.584, 3.337, 18.181], ["W", 1.584, 6.634, 18.444], ["W", 0.0, 11.572, 18.482], ["W", 1.584, 19.587, 18.514], ["W", 0.0, 14.51, 19.099], ["W", 0.0, 1.457, 19.161], ["W", 1.584, 9.62, 19.687], ["W", 0.0, 17.697, 19.883], ["W", 0.0, 4.66, 19.922], ["W", 1.584, 12.706, 20.326], ["W", 0.0, 20.776, 20.405], ["W", 0.0, 7.685, 20.629], ["W", 1.584, 15.767, 21.061], ["W", 1.584, 2.718, 21.136], ["W", 0.0, 10.791, 21.512], ["W", 1.584, 18.899, 21.675], ["W", 1.584, 5.811, 21.8], ["W", 0.0, 13.887, 22.205], ["W", 0.0, 0.836, 22.311], ["W", 1.584, 8.864, 22.638], ["W", 0.0, 16.991, 22.904], ["W", 0.0, 3.914, 23.024], ["W", 1.584, 11.978, 23.379], ["W", 0.0, 20.094, 23.551], ["W", 0.0, 6.981, 23.76], ["W", 1.584, 15.08, 24.093], ["W", 1.584, 2.026, 24.235], ["W", 0.0, 10.065, 24.54], ["W", 1.584, 18.187, 24.766], ["W", 1.584, 5.095, 24.942], ["W", 0.0, 13.17, 25.264], ["W", 0.0, 0.132, 25.444], ["W", 1.584, 8.165, 25.699], ["W", 0.0, 16.277, 25.966], ["W", 0.0, 3.205, 26.148], ["W", 1.584, 11.263, 26.435], ["W", 0.0, 19.374, 26.652], ["W", 0.0, 6.276, 26.873], ["W", 1.584, 14.364, 27.149], ["W", 1.584, 1.313, 27.356], ["W", 0.0, 9.362, 27.609], ["W", 1.584, 17.463, 27.851], ["W", 1.584, 4.389, 28.068], ["W", 0.0, 12.463, 28.328], ["W", 1.584, 20.55, 28.548], ["W", 1.584, 7.47, 28.789]], "upper_crystal": {"fills_the_heights_above_A": 28.909, "vectors_A": [[-3.169, 0.0, 0.0], [-1.5845, -21.1398, 0.0], [1.5845, 8.0759, 0.2375]], "atoms_A": [["W", 1.584, 8.194, 25.702]]}}, "run_times": ["r²SCAN relaxation between two leads, in our DFT code (155 atoms): 23 s on one H100.", "r²SCAN transmission in our DFT code (223 atoms): 822 s on one H100.", "PBEsol transmission in our DFT code (223 atoms): 909 s on one H100.", "LAK transmission in our DFT code, in which at least one calculation stopped for want of memory (223 atoms): 751 s on 32 vCPUs (AMD EPYC).", "LAK transmission in our DFT code (223 atoms): 1,081 s on one H100.", "PBEsol+SOC transmission in our DFT code (223 atoms): 4,893 s on one H100."]}